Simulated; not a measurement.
{"material": "amorphous Mg₀.₉Hf₀.₁O₁.₁ on Ge", "family": "amorphous insulators on silicon, germanium and other cubic channels", "design": {"channel": "Ge", "host": "Mg", "guest": "Hf", "share": 0.1, "nitrogen": 0}, "what": "one periodic stack of amorphous Mg₀.₉Hf₀.₁O₁.₁ and Ge(001), with two interfaces", "formula": "Hf7Mg66Ge88O96", "method": "A stack is periodic, with two abrupt interfaces on Ge(001), and has no native oxide, interlayer, hydrogen or fixed charge. The insulator has just enough extra anions to take the electrons of the faces' cut bonds. The insulator was melted and quenched between the faces by the learned potential PET-MAD, with every mass set to 25 u, under restraints that keep the channel whole, its back bonds free of anions, the anions apart and the film unpolarised. Then r²SCAN relaxed it for up to about eight steps at one k-point, with the channel's inner planes held, and lined up the two sides by the potentials at their atoms. The insulator's edges are medians over 6 cells of the glass alone, which PET-MAD quenched and r²SCAN relaxed. They are from PBE0 with 1/ε∞ of exact exchange, in one snapshot of PET-MAD's zero-point and 300 K vibrations. The channel's edges are HSE06's at r²SCAN's lattice, with the valence edge raised as spin–orbit coupling raises r²SCAN's. The code is our DFT code, but for the channel's lattice and spin–orbit shift and the glass's ε∞, which are VASP's.", "check_against_measurements": {"summary": "This method failed its check, against internal photoemission from one group on 12 channels and photoemission from seven groups on silicon. Between channels, a change in the insulator's conduction edge over the channel's valence edge was 0.68 eV off (root mean square), where 0.5 was allowed and predicting no change gives 0.70. A change of insulator was 0.69 eV off for electrons, against 0.64, and 0.87 for holes, against 0.92. Without silica, both were about twice as far off as predicting no change. Against internal photoemission, the conduction edges of insulators other than silica lay 0.5 eV too low on silicon, on average, and 0.5 eV too high on germanium. Barriers for holes were 0.7 eV too high on average, and Al₂O₃'s and HfO₂'s on silicon 0.9 to 2.3 eV too high. Nine of the alloy channels weren't compared, SiGe among them. The channel's gap, which the barrier for electrons subtracts, is unchecked, as are the density, the permittivity and the bonds.", "properties": {}}, "caveats": ["The potential feels no long-range field, and it sets where the ions near the interface end up, and so the interface's dipole. Melting eight pairs again in r²SCAN moved their mean barriers by up to 0.7 eV, and the standard errors leave that out.", "A stack has a gap if r²SCAN gives it over 0.3 eV at its one k-point. The others are averaged in, and the mean is unsound if they are the majority.", "By our own rule, a cell is partly crystallised if its cations' strongest Bragg peak is over half a perfect crystal's. Glassy ones have 0.15 to 0.4 of it, and some lie between.", "The hybrid's gaps of these glasses can miss those of real films by about 2 eV either way. Silica's is 9.9 eV against a measured 8.9 (Afanas'ev and Stesmans, 2000)."], "this_stack": {"electron_barrier_ev": 2.283, "hole_barrier_ev": 2.952, "r2scan_gap_at_one_k_point_ev": 0.963}, "mean_of_all_stacks": {"electron_barrier_ev": 2.441, "hole_barrier_ev": 2.795, "percent_with_a_gap": 90.0}, "partly_crystallised": false, "strongest_bragg_peak_of_the_cations": 0.213, "mean_atom_of_the_channel_faces": {"bonds_to_insulator_anions": 2.062, "bonds_to_insulator_cations": 0.062, "bonds_along_the_face": 0.0, "share_with_under_four_bonds": 0.0}, "largest_force_left_ev_angstrom": 0.06, "quench_ps": 14.7, "structure_from_learned_potential": {"lattice_angstrom": [[11.361, 0.0, 0.0], [0.0, 11.361, 0.0], [0.0, 0.0, 32.064]], "sites_fractional": [["Ge", 0.0258, 0.0204, 0.4513], ["Ge", 0.2315, 0.2397, 0.4441], ["Ge", 0.0486, 0.5085, 0.4389], ["Ge", 0.244, 0.7319, 0.4388], ["Ge", 0.5424, 0.024, 0.4433], ["Ge", 0.744, 0.2389, 0.4422], ["Ge", 0.5345, 0.5269, 0.4423], ["Ge", 0.7375, 0.7479, 0.4405], ["Ge", 0.1356, 0.3679, 0.3926], ["Ge", 0.3824, 0.128, 0.404], ["Ge", 0.1234, 0.8785, 0.4017], ["Ge", 0.3926, 0.6323, 0.3967], ["Ge", 0.6312, 0.376, 0.3989], ["Ge", 0.8843, 0.1219, 0.402], ["Ge", 0.6318, 0.8827, 0.3948], ["Ge", 0.8875, 0.6275, 0.4027], ["Ge", 0.9985, 0.2472, 0.3542], ["Ge", 0.2552, 0.0019, 0.3576], ["Ge", 0.0019, 0.7541, 0.3556], ["Ge", 0.2607, 0.5047, 0.3537], ["Ge", 0.4994, 0.2531, 0.3561], ["Ge", 0.7604, 0.0053, 0.3541], ["Ge", 0.5065, 0.7581, 0.3523], ["Ge", 0.7581, 0.5035, 0.3563], ["Ge", 0.125, 0.125, 0.31], ["Ge", 0.375, 0.375, 0.31], ["Ge", 0.125, 0.625, 0.31], ["Ge", 0.375, 0.875, 0.31], ["Ge", 0.625, 0.125, 0.31], ["Ge", 0.875, 0.375, 0.31], ["Ge", 0.625, 0.625, 0.31], ["Ge", 0.875, 0.875, 0.31], ["Ge", 0.0, 0.0, 0.2657], ["Ge", 0.25, 0.25, 0.2657], ["Ge", 0.0, 0.5, 0.2657], ["Ge", 0.25, 0.75, 0.2657], ["Ge", 0.5, 0.0, 0.2657], ["Ge", 0.75, 0.25, 0.2657], ["Ge", 0.5, 0.5, 0.2657], ["Ge", 0.75, 0.75, 0.2657], ["Ge", 0.125, 0.375, 0.2214], ["Ge", 0.375, 0.125, 0.2214], ["Ge", 0.125, 0.875, 0.2214], ["Ge", 0.375, 0.625, 0.2214], ["Ge", 0.625, 0.375, 0.2214], ["Ge", 0.875, 0.125, 0.2214], ["Ge", 0.625, 0.875, 0.2214], ["Ge", 0.875, 0.625, 0.2214], ["Ge", 0.0, 0.25, 0.1772], ["Ge", 0.25, 0.0, 0.1772], ["Ge", 0.0, 0.75, 0.1772], ["Ge", 0.25, 0.5, 0.1772], ["Ge", 0.5, 0.25, 0.1772], ["Ge", 0.75, 0.0, 0.1772], ["Ge", 0.5, 0.75, 0.1772], ["Ge", 0.75, 0.5, 0.1772], ["Ge", 0.125, 0.125, 0.1329], ["Ge", 0.375, 0.375, 0.1329], ["Ge", 0.125, 0.625, 0.1329], ["Ge", 0.375, 0.875, 0.1329], ["Ge", 0.625, 0.125, 0.1329], ["Ge", 0.875, 0.375, 0.1329], ["Ge", 0.625, 0.625, 0.1329], ["Ge", 0.875, 0.875, 0.1329], ["Ge", 0.9966, 0.0042, 0.0854], ["Ge", 0.251, 0.2487, 0.087], ["Ge", 0.9964, 0.5033, 0.0902], ["Ge", 0.2454, 0.7542, 0.0914], ["Ge", 0.5, 0.0018, 0.0868], ["Ge", 0.7568, 0.2467, 0.0886], ["Ge", 0.5028, 0.4993, 0.0887], ["Ge", 0.7499, 0.7531, 0.087], ["Ge", 0.1139, 0.3729, 0.0479], ["Ge", 0.3792, 0.1301, 0.04], ["Ge", 0.1268, 0.8723, 0.0441], ["Ge", 0.3697, 0.6295, 0.0504], ["Ge", 0.6407, 0.3825, 0.0463], ["Ge", 0.8633, 0.1193, 0.0383], ["Ge", 0.6285, 0.8793, 0.0417], ["Ge", 0.8827, 0.6323, 0.0441], ["Ge", 0.9778, 0.2747, 0.9988], ["Ge", 0.2659, 0.9784, 0.0], ["Ge", 0.0279, 0.728, 0.9974], ["Ge", 0.2305, 0.515, 0.0108], ["Ge", 0.534, 0.2478, 0.0015], ["Ge", 0.7196, 0.0101, 0.9843], ["Ge", 0.4762, 0.7594, 0.0039], ["Ge", 0.7769, 0.4965, 0.9998], ["O", 0.1348, 0.6147, 0.9819], ["O", 0.1841, 0.5871, 0.4529], ["O", 0.3, 0.442, 0.9695], ["O", 0.6416, 0.6322, 0.463], ["O", 0.0613, 0.4129, 0.7217], ["Mg", 0.188, 0.3583, 0.9325], ["Mg", 0.7942, 0.5302, 0.8139], ["Mg", 0.6035, 0.1549, 0.5881], ["O", 0.2338, 0.5337, 0.548], ["Mg", 0.151, 0.8599, 0.8772], ["Mg", 0.0517, 0.8481, 0.6178], ["Mg", 0.549, 0.4048, 0.5392], ["O", 0.8796, 0.3895, 0.979], ["O", 0.0141, 0.9662, 0.8859], ["O", 0.7605, 0.3065, 0.8973], ["O", 0.8793, 0.037, 0.778], ["O", 0.9175, 0.7831, 0.6487], ["Mg", 0.674, 0.3712, 0.7587], ["Mg", 0.1265, 0.3885, 0.5439], ["O", 0.483, 0.507, 0.5835], ["Hf", 0.3875, 0.1638, 0.8656], ["Mg", 0.6903, 0.2321, 0.835], ["Mg", 0.3964, 0.9656, 0.5883], ["Hf", 0.194, 0.5067, 0.7514], ["O", 0.5647, 0.9877, 0.5772], ["O", 0.0799, 0.6583, 0.7474], ["O", 0.5286, 0.4627, 0.7922], ["O", 0.5025, 0.6705, 0.9578], ["Mg", 0.7016, 0.6469, 0.5251], ["Mg", 0.0751, 0.5309, 0.843], ["O", 0.4169, 0.8674, 0.6982], ["Mg", 0.882, 0.0528, 0.58], ["O", 0.4297, 0.5269, 0.8879], ["Mg", 0.6522, 0.9103, 0.5263], ["O", 0.2404, 0.2964, 0.5794], ["Mg", 0.4533, 0.4853, 0.9463], ["Mg", 0.8397, 0.3351, 0.5983], ["Mg", 0.4885, 0.5417, 0.7414], ["O", 0.0884, 0.8838, 0.7906], ["O", 0.6411, 0.0148, 0.7329], ["O", 0.5633, 0.6977, 0.7405], ["Hf", 0.5241, 0.0123, 0.6807], ["O", 0.9954, 0.7572, 0.9445], ["O", 0.3265, 0.6092, 0.7272], ["Mg", 0.4052, 0.7671, 0.7477], ["O", 0.7996, 0.348, 0.808], ["O", 0.9419, 0.534, 0.6621], ["O", 0.1334, 0.1306, 0.464], ["O", 0.3674, 0.0426, 0.6412], ["O", 0.5138, 0.9375, 0.4875], ["Mg", 0.6628, 0.7271, 0.9308], ["O", 0.1749, 0.2434, 0.6682], ["O", 0.0476, 0.3917, 0.8044], ["O", 0.5244, 0.8129, 0.8844], ["Mg", 0.4632, 0.8929, 0.832], ["O", 0.9456, 0.2783, 0.6439], ["O", 0.8298, 0.8102, 0.7338], ["O", 0.9608, 0.3984, 0.5638], ["Mg", 0.4356, 0.3196, 0.7869], ["Mg", 0.4789, 0.929, 0.93], ["O", 0.9115, 0.5146, 0.8651], ["O", 0.2749, 0.7728, 0.4899], ["Mg", 0.9172, 0.8145, 0.5275], ["Mg", 0.7789, 0.477, 0.9033], ["O", 0.8292, 0.7041, 0.8099], ["O", 0.4977, 0.2469, 0.5531], ["O", 0.2267, 0.5601, 0.8097], ["Mg", 0.1767, 0.2783, 0.7985], ["O", 0.5668, 0.4223, 0.7063], ["O", 0.7835, 0.799, 0.8909], ["O", 0.7634, 0.8208, 0.4875], ["Mg", 0.2953, 0.491, 0.4938], ["O", 0.2624, 0.762, 0.9065], ["O", 0.0384, 0.4413, 0.4879], ["Hf", 0.5548, 0.4798, 0.6423], ["O", 0.8158, 0.3236, 0.479], ["Mg", 0.6064, 0.2273, 0.916], ["Mg", 0.474, 0.6822, 0.5844], ["O", 0.2673, 0.3142, 0.4911], ["O", 0.5332, 0.2807, 0.8632], ["Mg", 0.2394, 0.1688, 0.7201], ["Mg", 0.8199, 0.8972, 0.6813], ["O", 0.3175, 0.3048, 0.8327], ["O", 0.5933, 0.2312, 0.7806], ["O", 0.5193, 0.3307, 0.9552], ["O", 0.1725, 0.7754, 0.6587], ["O", 0.5107, 0.0696, 0.8985], ["O", 0.8052, 0.9114, 0.5635], ["Mg", 0.411, 0.6936, 0.9008], ["Mg", 0.2145, 0.7094, 0.5473], ["O", 0.0789, 0.8097, 0.5589], ["O", 0.8438, 0.0337, 0.9501], ["O", 0.4581, 0.6422, 0.647], ["Mg", 0.5615, 0.7423, 0.6801], ["Mg", 0.9569, 0.7669, 0.7737], ["O", 0.796, 0.2909, 0.7179], ["O", 0.3584, 0.8012, 0.5688], ["Mg", 0.5218, 0.0861, 0.7688], ["Hf", 0.1252, 0.1063, 0.907], ["O", 0.6344, 0.1442, 0.9745], ["Mg", 0.6757, 0.8739, 0.6012], ["Mg", 0.3683, 0.8939, 0.5143], ["Mg", 0.6797, 0.7388, 0.8417], ["O", 0.7679, 0.0877, 0.8626], ["O", 0.2374, 0.0238, 0.8659], ["O", 0.8693, 0.0629, 0.6829], ["Mg", 0.0334, 0.6843, 0.6851], ["O", 0.2042, 0.5065, 0.645], ["Mg", 0.9059, 0.6948, 0.8655], ["Mg", 0.124, 0.9814, 0.5484], ["Mg", 0.0353, 0.1163, 0.6577], ["O", 0.3892, 0.8838, 0.9809], ["O", 0.6491, 0.1265, 0.4642], ["O", 0.0748, 0.7078, 0.8551], ["O", 0.3323, 0.827, 0.7985], ["O", 0.6934, 0.6172, 0.6702], ["Hf", 0.8722, 0.4602, 0.5165], ["O", 0.0542, 0.2445, 0.951], ["O", 0.7128, 0.4017, 0.6333], ["O", 0.7754, 0.1772, 0.5933], ["Mg", 0.3053, 0.2174, 0.6293], ["Mg", 0.7892, 0.4533, 0.6876], ["Mg", 0.2422, 0.9889, 0.8029], ["Mg", 0.551, 0.4603, 0.8518], ["O", 0.4119, 0.0575, 0.8139], ["Mg", 0.2588, 0.9235, 0.6753], ["Mg", 0.9256, 0.0493, 0.8373], ["O", 0.7321, 0.5685, 0.9532], ["Mg", 0.9194, 0.3787, 0.7582], ["O", 0.9972, 0.1921, 0.8698], ["O", 0.9969, 0.971, 0.502], ["Mg", 0.9293, 0.3411, 0.8488], ["O", 0.4662, 0.4821, 0.4886], ["O", 0.6462, 0.9065, 0.9483], ["O", 0.7942, 0.5116, 0.7494], ["Mg", 0.3371, 0.2071, 0.5378], ["Mg", 0.8322, 0.6417, 0.6357], ["O", 0.04, 0.0227, 0.6028], ["Mg", 0.2911, 0.647, 0.6655], ["O", 0.2647, 0.2195, 0.9086], ["Mg", 0.1813, 0.734, 0.8006], ["Mg", 0.7339, 0.6655, 0.734], ["Mg", 0.1417, 0.6463, 0.9176], ["O", 0.426, 0.3508, 0.6432], ["Mg", 0.7413, 0.9163, 0.7722], ["Mg", 0.9028, 0.8909, 0.9231], ["O", 0.6241, 0.7447, 0.5652], ["Mg", 0.2988, 0.4664, 0.856], ["O", 0.4237, 0.1343, 0.7189], ["O", 0.647, 0.8839, 0.66], ["O", 0.1373, 0.0237, 0.699], ["O", 0.1649, 0.1247, 0.7753], ["Mg", 0.7813, 0.1999, 0.6577], ["Mg", 0.6696, 0.9544, 0.8785], ["Hf", 0.0727, 0.3939, 0.661], ["O", 0.6027, 0.1562, 0.6562], ["O", 0.2859, 0.3514, 0.7522], ["O", 0.8771, 0.6356, 0.5212], ["O", 0.1628, 0.4845, 0.8933], ["Mg", 0.8553, 0.1677, 0.9089], ["O", 0.1823, 0.0122, 0.9562], ["O", 0.6325, 0.894, 0.8182], ["Mg", 0.5031, 0.2685, 0.6897], ["O", 0.7076, 0.473, 0.5385], ["Mg", 0.044, 0.0142, 0.7514], ["Mg", 0.7899, 0.125, 0.7354], ["O", 0.2931, 0.0326, 0.5424], ["O", 0.6786, 0.5702, 0.8616], ["Mg", 0.3155, 0.4485, 0.5978]]}, "structure_after_r2scan": {"lattice_angstrom": [[11.361, 0.0, 0.0], [0.0, 11.361, 0.0], [0.0, 0.0, 32.064]], "sites_fractional": [["Ge", 0.0245, 0.0151, 0.448], ["Ge", 0.2264, 0.2373, 0.4414], ["Ge", 0.0423, 0.5055, 0.4385], ["Ge", 0.2385, 0.7271, 0.4384], ["Ge", 0.5347, 0.0186, 0.4396], ["Ge", 0.7378, 0.2306, 0.4424], ["Ge", 0.5298, 0.5243, 0.4439], ["Ge", 0.7296, 0.7446, 0.4429], ["Ge", 0.1298, 0.3677, 0.3916], ["Ge", 0.3792, 0.1289, 0.4022], ["Ge", 0.1225, 0.8732, 0.4], ["Ge", 0.3901, 0.6297, 0.3976], ["Ge", 0.6264, 0.3721, 0.4002], ["Ge", 0.8811, 0.1199, 0.4017], ["Ge", 0.6301, 0.8762, 0.3939], ["Ge", 0.882, 0.628, 0.4045], ["Ge", 0.9953, 0.2447, 0.3531], ["Ge", 0.2536, 0.9994, 0.3564], ["Ge", 0.9979, 0.7504, 0.355], ["Ge", 0.2586, 0.5031, 0.3535], ["Ge", 0.4984, 0.2526, 0.3548], ["Ge", 0.7582, 0.0027, 0.3535], ["Ge", 0.503, 0.7541, 0.3517], ["Ge", 0.7552, 0.5009, 0.357], ["Ge", 0.125, 0.125, 0.31], ["Ge", 0.375, 0.375, 0.31], ["Ge", 0.125, 0.625, 0.31], ["Ge", 0.375, 0.875, 0.31], ["Ge", 0.625, 0.125, 0.31], ["Ge", 0.875, 0.375, 0.31], ["Ge", 0.625, 0.625, 0.31], ["Ge", 0.875, 0.875, 0.31], ["Ge", 0.0, 0.0, 0.2657], ["Ge", 0.25, 0.25, 0.2657], ["Ge", 0.0, 0.5, 0.2657], ["Ge", 0.25, 0.75, 0.2657], ["Ge", 0.5, 0.0, 0.2657], ["Ge", 0.75, 0.25, 0.2657], ["Ge", 0.5, 0.5, 0.2657], ["Ge", 0.75, 0.75, 0.2657], ["Ge", 0.125, 0.375, 0.2214], ["Ge", 0.375, 0.125, 0.2214], ["Ge", 0.125, 0.875, 0.2214], ["Ge", 0.375, 0.625, 0.2214], ["Ge", 0.625, 0.375, 0.2214], ["Ge", 0.875, 0.125, 0.2214], ["Ge", 0.625, 0.875, 0.2214], ["Ge", 0.875, 0.625, 0.2214], ["Ge", 0.0, 0.25, 0.1772], ["Ge", 0.25, 0.0, 0.1772], ["Ge", 0.0, 0.75, 0.1772], ["Ge", 0.25, 0.5, 0.1772], ["Ge", 0.5, 0.25, 0.1772], ["Ge", 0.75, 0.0, 0.1772], ["Ge", 0.5, 0.75, 0.1772], ["Ge", 0.75, 0.5, 0.1772], ["Ge", 0.125, 0.125, 0.1329], ["Ge", 0.375, 0.375, 0.1329], ["Ge", 0.125, 0.625, 0.1329], ["Ge", 0.375, 0.875, 0.1329], ["Ge", 0.625, 0.125, 0.1329], ["Ge", 0.875, 0.375, 0.1329], ["Ge", 0.625, 0.625, 0.1329], ["Ge", 0.875, 0.875, 0.1329], ["Ge", 0.9922, 0.0068, 0.086], ["Ge", 0.2473, 0.2501, 0.0874], ["Ge", 0.9945, 0.5029, 0.0905], ["Ge", 0.2432, 0.7544, 0.0912], ["Ge", 0.4961, 0.0023, 0.0865], ["Ge", 0.7547, 0.2478, 0.0886], ["Ge", 0.4993, 0.5006, 0.0889], ["Ge", 0.7467, 0.7546, 0.0874], ["Ge", 0.1047, 0.3676, 0.0474], ["Ge", 0.3683, 0.1262, 0.0397], ["Ge", 0.1167, 0.8697, 0.0449], ["Ge", 0.3596, 0.6224, 0.0494], ["Ge", 0.6314, 0.3786, 0.0463], ["Ge", 0.8506, 0.1118, 0.0381], ["Ge", 0.6167, 0.8719, 0.0407], ["Ge", 0.873, 0.6271, 0.0449], ["Ge", 0.9629, 0.269, 0.9996], ["Ge", 0.2514, 0.9749, 0.0001], ["Ge", 0.0157, 0.7246, 0.9989], ["Ge", 0.2163, 0.511, 0.01], ["Ge", 0.5213, 0.2438, 0.0023], ["Ge", 0.6932, 0.9987, 0.9823], ["Ge", 0.4601, 0.7535, 0.0025], ["Ge", 0.7652, 0.4923, 0.0001], ["O", 0.1216, 0.6137, 0.9821], ["O", 0.1775, 0.5828, 0.4523], ["O", 0.2778, 0.4379, 0.9673], ["O", 0.6348, 0.6296, 0.4661], ["O", 0.0234, 0.4137, 0.7183], ["Mg", 0.1632, 0.3535, 0.9313], ["Mg", 0.7612, 0.5219, 0.8133], ["Mg", 0.5764, 0.1507, 0.5882], ["O", 0.2206, 0.5318, 0.5468], ["Mg", 0.1233, 0.8546, 0.8741], ["Mg", 0.021, 0.844, 0.6156], ["Mg", 0.5382, 0.3981, 0.5412], ["O", 0.8696, 0.3873, 0.9803], ["O", 0.989, 0.9612, 0.8866], ["O", 0.738, 0.299, 0.8987], ["O", 0.8508, 0.0333, 0.7755], ["O", 0.8795, 0.7825, 0.6443], ["Mg", 0.6423, 0.365, 0.7569], ["Mg", 0.1092, 0.3922, 0.5443], ["O", 0.4662, 0.5002, 0.5837], ["Hf", 0.3632, 0.1601, 0.8641], ["Mg", 0.6598, 0.2237, 0.833], ["Mg", 0.3796, 0.9603, 0.5867], ["Hf", 0.157, 0.5019, 0.7496], ["O", 0.5474, 0.9822, 0.5709], ["O", 0.0446, 0.6554, 0.7457], ["O", 0.4947, 0.4611, 0.7923], ["O", 0.4802, 0.6646, 0.956], ["Mg", 0.6908, 0.6382, 0.5308], ["Mg", 0.0445, 0.5245, 0.8421], ["O", 0.3847, 0.8634, 0.6965], ["Mg", 0.8595, 0.0592, 0.5836], ["O", 0.3996, 0.5198, 0.8872], ["Mg", 0.6548, 0.9618, 0.5182], ["O", 0.2198, 0.2918, 0.5764], ["Mg", 0.4311, 0.479, 0.945], ["Mg", 0.8034, 0.344, 0.594], ["Mg", 0.4545, 0.5395, 0.7414], ["O", 0.0546, 0.8801, 0.7919], ["O", 0.6108, 0.0115, 0.7314], ["O", 0.5295, 0.6958, 0.7407], ["Hf", 0.4941, 0.0064, 0.6796], ["O", 0.9732, 0.7539, 0.9473], ["O", 0.2908, 0.6051, 0.7265], ["Mg", 0.3697, 0.7633, 0.7456], ["O", 0.7676, 0.3417, 0.8076], ["O", 0.9045, 0.5346, 0.6567], ["O", 0.1298, 0.1267, 0.4608], ["O", 0.3407, 0.0376, 0.6387], ["O", 0.5027, 0.9361, 0.484], ["Mg", 0.6383, 0.717, 0.9284], ["O", 0.1411, 0.2418, 0.6662], ["O", 0.0168, 0.3858, 0.8026], ["O", 0.4974, 0.8039, 0.882], ["Mg", 0.4346, 0.8862, 0.8296], ["O", 0.9135, 0.277, 0.6402], ["O", 0.7971, 0.8067, 0.7317], ["O", 0.9446, 0.4003, 0.5638], ["Mg", 0.4025, 0.3186, 0.783], ["Mg", 0.4505, 0.9203, 0.9276], ["O", 0.881, 0.5077, 0.8636], ["O", 0.2636, 0.7718, 0.4893], ["Mg", 0.9016, 0.8175, 0.5255], ["Mg", 0.752, 0.4696, 0.903], ["O", 0.7945, 0.6965, 0.8078], ["O", 0.4788, 0.2421, 0.5511], ["O", 0.1929, 0.5547, 0.8081], ["Mg", 0.1471, 0.2727, 0.7983], ["O", 0.5273, 0.4136, 0.7075], ["O", 0.7577, 0.7927, 0.8897], ["O", 0.7496, 0.8296, 0.4874], ["Mg", 0.2889, 0.4857, 0.4941], ["O", 0.2351, 0.7581, 0.9043], ["O", 0.027, 0.436, 0.4869], ["Hf", 0.5268, 0.4739, 0.6443], ["O", 0.8017, 0.3181, 0.4802], ["Mg", 0.5828, 0.2211, 0.9161], ["Mg", 0.465, 0.6739, 0.5878], ["O", 0.2633, 0.3108, 0.488], ["O", 0.5087, 0.276, 0.8642], ["Mg", 0.2072, 0.1694, 0.7191], ["Mg", 0.7871, 0.8944, 0.6788], ["O", 0.2922, 0.2997, 0.8309], ["O", 0.5586, 0.2284, 0.7802], ["O", 0.5023, 0.3278, 0.9566], ["O", 0.1383, 0.7716, 0.6572], ["O", 0.4853, 0.0631, 0.8976], ["O", 0.7877, 0.922, 0.56], ["Mg", 0.3826, 0.6866, 0.8991], ["Mg", 0.2031, 0.708, 0.5468], ["O", 0.0634, 0.8068, 0.5576], ["O", 0.8172, 0.024, 0.9492], ["O", 0.4257, 0.6344, 0.6479], ["Mg", 0.531, 0.7377, 0.6795], ["Mg", 0.923, 0.7622, 0.7717], ["O", 0.7663, 0.2867, 0.7169], ["O", 0.3562, 0.7932, 0.567], ["Mg", 0.4898, 0.0835, 0.767], ["Hf", 0.1028, 0.1004, 0.9065], ["O", 0.6137, 0.1368, 0.9744], ["Mg", 0.6579, 0.8712, 0.5966], ["Mg", 0.3618, 0.891, 0.5131], ["Mg", 0.6465, 0.7332, 0.8405], ["O", 0.7432, 0.0813, 0.861], ["O", 0.2107, 0.0184, 0.8647], ["O", 0.8363, 0.0609, 0.6777], ["Mg", 0.9921, 0.6804, 0.681], ["O", 0.1733, 0.5011, 0.6419], ["Mg", 0.8737, 0.6867, 0.8626], ["Mg", 0.1069, 0.9778, 0.5473], ["Mg", 0.0072, 0.1156, 0.6567], ["O", 0.3711, 0.8767, 0.9807], ["O", 0.6506, 0.1083, 0.4647], ["O", 0.0428, 0.7014, 0.855], ["O", 0.2998, 0.8224, 0.7971], ["O", 0.6588, 0.6068, 0.6729], ["Hf", 0.8614, 0.4587, 0.5152], ["O", 0.0345, 0.2365, 0.9514], ["O", 0.681, 0.39, 0.6356], ["O", 0.7455, 0.1808, 0.59], ["Mg", 0.2728, 0.2131, 0.628], ["Mg", 0.7647, 0.4558, 0.6865], ["Mg", 0.2147, 0.9857, 0.8019], ["Mg", 0.5212, 0.4535, 0.8514], ["O", 0.3847, 0.0511, 0.8131], ["Mg", 0.2269, 0.9204, 0.6732], ["Mg", 0.902, 0.0421, 0.8355], ["O", 0.7159, 0.563, 0.9539], ["Mg", 0.8869, 0.373, 0.7569], ["O", 0.9735, 0.1862, 0.8691], ["O", 0.9908, 0.9639, 0.4978], ["Mg", 0.8989, 0.3331, 0.8478], ["O", 0.4612, 0.4811, 0.4902], ["O", 0.6171, 0.898, 0.9469], ["O", 0.762, 0.5058, 0.7491], ["Mg", 0.3191, 0.2018, 0.5361], ["Mg", 0.7769, 0.6475, 0.6296], ["O", 0.0194, 0.0209, 0.6016], ["Mg", 0.2564, 0.6412, 0.6643], ["O", 0.2402, 0.2158, 0.9068], ["Mg", 0.1483, 0.7285, 0.7984], ["Mg", 0.7006, 0.6606, 0.7348], ["Mg", 0.1141, 0.6426, 0.9161], ["O", 0.395, 0.345, 0.6419], ["Mg", 0.7103, 0.9138, 0.7705], ["Mg", 0.8788, 0.8812, 0.9225], ["O", 0.6423, 0.7023, 0.5844], ["Mg", 0.2694, 0.4623, 0.8539], ["O", 0.3909, 0.1297, 0.7176], ["O", 0.6135, 0.8805, 0.6565], ["O", 0.1072, 0.0209, 0.6981], ["O", 0.1347, 0.1199, 0.7748], ["Mg", 0.7495, 0.2079, 0.655], ["Mg", 0.6425, 0.9498, 0.8766], ["Hf", 0.0369, 0.394, 0.6573], ["O", 0.5718, 0.1498, 0.6542], ["O", 0.2486, 0.346, 0.7506], ["O", 0.8605, 0.6343, 0.5171], ["O", 0.134, 0.4793, 0.8922], ["Mg", 0.8308, 0.1581, 0.9077], ["O", 0.17, 0.0102, 0.9561], ["O", 0.6044, 0.8897, 0.8169], ["Mg", 0.4702, 0.2609, 0.6877], ["O", 0.7031, 0.4604, 0.5438], ["Mg", 0.0167, 0.0089, 0.7507], ["Mg", 0.7627, 0.1189, 0.7314], ["O", 0.2772, 0.0256, 0.5408], ["O", 0.6483, 0.5653, 0.8632], ["Mg", 0.296, 0.4431, 0.5974]]}, "definitions": "The barrier for holes is the channel's valence edge less the insulator's, and that for electrons is the insulator's conduction edge less the channel's. By our own rule, the glass's valence edge passes over one filled level for every 20 anions, which in oxides usually puts it 0.2 to 0.7 eV under the highest, and with nitrogen can put it further. Its conduction edge passes over up to as many empty levels that are spread over fewer than ten atoms.", "run_times": ["r²SCAN and HSE06 on the channel's crystal in our DFT code (8 atoms): 44 s on 16 vCPUs (Intel Xeon).", "melt, quench and vibrations of the glass with PET-MAD, 6 runs (126 atoms): 3,063 to 3,180 s each on 4 vCPUs (AMD EPYC).", "r²SCAN relaxation of the glass in our DFT code, 6 runs (126 atoms): 109 to 370 s each on 16 vCPUs (AMD EPYC, Intel Xeon).", "levels of the glass in our DFT code, once with HSE06 and twice with dielectric-dependent PBE0, 6 runs (126 atoms): 371 to 721 s each on 16 vCPUs (AMD EPYC).", "melt and quench of the insulator on the channel with PET-MAD, 10 runs (257 atoms): 1,273 to 5,210 s each on 16 vCPUs (AMD EPYC).", "r²SCAN relaxation of the stack in our DFT code, 10 runs (257 atoms): 260 to 1,007 s each on 16 vCPUs (AMD EPYC, Intel Xeon)."]}